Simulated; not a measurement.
{"material": "amorphous Al₇₁Hf₂₉ oxynitride with 6% N", "family": "amorphous high-κ oxides", "design": {"base": "Al", "second": "Hf", "second_percent": 29, "third": null, "third_percent": 0, "fourth": null, "fourth_percent": 0, "nitrogen": 6}, "nominal_atomic_percent": {"Al": 27.34, "Hf": 11.17, "N": 3.69, "O": 57.81}, "method": "One cell of this glass, which learned potentials quenched from the melt and DFT then relaxed. One cell's values scatter about the glass's. Springs kept the hot anions from pairing. So fast a quench leaves more disorder than a real glass has, and the composition may really crystallise or unmix. VASP then calculated the cells in r²SCAN+rVV10 at one k-point, without spin. A cell counts as relaxed if no force is over 0.15 eV/Å. A learned potential proposes how the ions follow a strain or a field, and directions in which it slides are pinned. That can leave one cell's modulus a fifth too high. The moduli are Voigt's averages, an upper bound. Neighbours are counted within 1.32 times the cation's usual distance to its three nearest anions, and their means are over the cations. The mean bond length averages each kind of bond's median. The formation energy is from the elements' crystals and molecules, whose runs had their own cutoff and k-meshes, with no correction. The electrons' responses are plain r²SCAN's. The spectrum is of independent electrons on a finer mesh, with the empty bands raised by HSE06's shift. Tauc's line is fitted where α is 30,000 to 200,000 per cm, and no gap is given where it ends well below the cells' lowest transitions. The index is at 633 nm, from ε∞ in a finite field, with that spectrum's dispersion.", "check_against_measurements": {"summary": "Against measurements on dense films and bulk glasses of oxides and oxynitrides, this method's mean error, and its root-mean-square error in a change, were: density 1% low and 5% (45 cases); Young's modulus 18% low and 21% (29 cases); index 1% high and 3% (34 cases); dielectric constant κ 3% low and 37% (76 cases); Tauc gap 13% low and 23% (31 cases, and 1 with no value). Over amorphous materials of all sorts, they were 1% high and 2% for 50 bond lengths, and 1% high and 13% for 53 coordination numbers. No formation energy or thermal conductivity was compared.", "properties": {"density": {"bar": "met", "least_change_taken_as_resolved": "12%"}, "Young's modulus": {"bar": "missed, with an error in a change of 21% (23% among films), against a bar of 11% and 64% for predicting no change", "least_change_taken_as_resolved": "26%"}, "refractive index": {"bar": "missed, with an error in a change of 4.1% among films, against a bar of 3.5% and 19% for predicting no change", "least_change_taken_as_resolved": "7%"}, "dielectric constant κ": {"bar": "missed, with an error in a change of 37% (45% among films), against a bar of 15% and 90% for predicting no change", "least_change_taken_as_resolved": "57%"}, "Tauc gap": {"bar": "missed, with an error in a change of 23%, against a bar of 9% and 39% for predicting no change", "least_change_taken_as_resolved": "26%"}, "mean bond length": {"bar": "missed, with an error in a change of 2.7% among films, against a bar of 2% and 22% for predicting no change", "least_change_taken_as_resolved": "4%"}, "mean coordination number": {"bar": "missed, with an error in a change of 13% (15% among films), against a bar of 10% and 69% for predicting no change", "least_change_taken_as_resolved": "17%"}}}, "atoms_in_the_cell": {"Al": 28, "Hf": 11, "N": 4, "O": 58}, "density_g_per_cm3": 5.53, "youngs_modulus_gpa": 141.556, "mean_coordination": 5.154, "mean_bond_length_angstrom": 1.927, "formation_energy_ev_per_atom": -3.226, "static_dielectric_constant": 13.683, "refractive_index": 1.864, "tauc_gap_ev": 5.534, "bulk_modulus_gpa": 130.986, "shear_modulus_gpa": 53.624, "electronic_dielectric_constant": 3.398, "hse06_gap_between_levels_at_gamma_ev": 5.282, "failures": [], "structure_from_the_learned_potential": {"cubic_cell_side_angstrom": 10.416, "positions_angstrom": {"Al": [[2.57, 6.979, 2.4], [0.68, 0.44, 3.216], [5.484, 4.854, 6.472], [7.988, 10.388, 0.4], [7.131, 7.249, 7.161], [2.272, 3.901, 1.833], [6.75, 1.222, 2.967], [4.948, 3.283, 1.696], [2.089, 8.918, 8.092], [9.869, 3.585, 8.296], [8.702, 1.621, 4.824], [2.331, 5.058, 9.143], [3.087, 0.951, 1.77], [9.588, 3.346, 2.902], [10.395, 1.654, 0.559], [7.227, 5.792, 2.548], [2.596, 1.88, 7.785], [10.159, 6.228, 3.872], [7.168, 2.434, 7.182], [10.286, 8.731, 5.698], [5.242, 8.878, 2.18], [4.754, 5.981, 0.766], [4.553, 7.028, 8.484], [4.704, 3.012, 8.935], [0.179, 5.371, 1.01], [3.357, 8.791, 0.131], [7.483, 10.003, 5.991], [8.351, 4.762, 5.483]], "Hf": [[1.142, 3.26, 5.363], [5.447, 10.135, 8.245], [8.169, 8.823, 3.178], [0.133, 8.782, 0.971], [2.63, 6.605, 5.934], [10.17, 0.711, 8.1], [0.024, 6.448, 7.518], [8.051, 6.851, 9.946], [2.836, 9.22, 4.297], [3.973, 2.506, 4.429], [7.612, 3.646, 0.442]], "N": [[0.417, 6.946, 5.507], [4.056, 7.541, 1.329], [5.101, 1.887, 2.876], [3.973, 8.736, 8.78]], "O": [[8.673, 7.297, 8.029], [2.029, 4.768, 6.151], [0.448, 3.162, 1.668], [0.764, 9.757, 4.62], [9.449, 4.776, 6.865], [3.098, 7.127, 4.074], [5.858, 3.582, 7.69], [8.484, 1.845, 0.708], [2.811, 2.007, 6.016], [4.951, 4.019, 5.092], [8.517, 4.806, 9.546], [4.695, 9.416, 3.755], [1.236, 0.656, 1.415], [6.314, 7.024, 8.735], [2.043, 6.854, 8.011], [1.121, 5.825, 2.571], [9.747, 10.406, 10.056], [6.539, 4.142, 2.186], [4.046, 5.707, 9.557], [9.028, 0.524, 6.33], [8.344, 8.567, 0.618], [6.804, 10.381, 9.534], [0.261, 8.924, 7.451], [1.774, 0.362, 8.114], [2.779, 8.714, 6.25], [8.483, 2.367, 8.316], [9.584, 10.148, 2.388], [8.154, 2.344, 3.205], [8.235, 5.814, 4.038], [6.602, 6.033, 0.735], [0.452, 2.442, 7.053], [10.108, 6.841, 0.142], [6.607, 7.594, 2.762], [3.249, 2.572, 1.12], [6.417, 0.896, 6.773], [9.647, 7.576, 2.762], [1.661, 8.772, 10.009], [10.098, 4.362, 4.306], [4.082, 10.104, 1.074], [3.988, 4.821, 1.886], [0.64, 4.876, 8.644], [7.888, 3.023, 5.664], [4.455, 6.229, 6.89], [2.411, 3.446, 3.64], [2.557, 0.721, 3.489], [3.036, 3.494, 8.554], [8.53, 8.627, 5.232], [10.374, 1.868, 4.112], [7.003, 5.721, 6.288], [6.448, 8.83, 6.823], [0.302, 2.329, 9.423], [1.809, 4.96, 0.421], [1.744, 8.579, 2.361], [4.266, 1.361, 8.446], [8.973, 4.777, 1.747], [5.649, 3.189, 10.406], [6.837, 10.151, 1.92], [7.457, 0.299, 4.347]]}}, "structure_relaxed_by_dft": {"cubic_cell_side_angstrom": 10.36, "positions_angstrom": {"Al": [[2.617, 6.859, 2.349], [0.694, 0.453, 3.195], [5.466, 4.817, 6.427], [7.96, 10.334, 0.396], [7.09, 7.21, 7.104], [2.236, 3.933, 1.857], [6.675, 1.213, 2.928], [4.886, 3.317, 1.709], [2.081, 8.87, 8.044], [9.792, 3.569, 8.286], [8.633, 1.601, 4.784], [2.32, 5.065, 9.083], [3.188, 1.01, 1.814], [9.513, 3.324, 2.881], [0.008, 1.641, 0.564], [7.188, 5.761, 2.548], [2.531, 1.89, 7.78], [10.123, 6.194, 3.835], [7.119, 2.415, 7.143], [10.221, 8.686, 5.667], [5.212, 8.838, 2.149], [4.762, 5.955, 0.746], [4.532, 6.994, 8.433], [4.653, 3.03, 8.901], [0.172, 5.296, 0.973], [3.338, 8.769, 0.127], [7.404, 9.937, 5.937], [8.329, 4.735, 5.441]], "Hf": [[1.112, 3.249, 5.352], [5.403, 10.102, 8.191], [8.118, 8.769, 3.15], [0.147, 8.709, 0.978], [2.642, 6.557, 5.887], [10.098, 0.686, 8.056], [0.043, 6.408, 7.479], [8.023, 6.813, 9.882], [2.806, 9.129, 4.239], [3.935, 2.438, 4.44], [7.555, 3.633, 0.45]], "N": [[0.431, 6.909, 5.468], [4.066, 7.518, 1.292], [5.0, 1.842, 2.804], [3.95, 8.699, 8.722]], "O": [[8.63, 7.251, 7.968], [1.988, 4.748, 6.169], [0.432, 3.208, 1.629], [0.756, 9.7, 4.584], [9.421, 4.731, 6.825], [3.121, 7.033, 4.031], [5.826, 3.565, 7.66], [8.45, 1.836, 0.716], [2.776, 1.989, 6.014], [4.924, 3.968, 5.057], [8.504, 4.746, 9.485], [4.68, 9.369, 3.736], [1.266, 0.682, 1.435], [6.288, 6.996, 8.69], [2.06, 6.801, 7.985], [1.123, 5.744, 2.562], [9.71, 10.337, 10.01], [6.463, 4.134, 2.208], [4.062, 5.649, 9.491], [8.951, 0.504, 6.286], [8.294, 8.516, 0.619], [6.796, 10.334, 9.452], [0.254, 8.872, 7.418], [1.758, 0.349, 8.096], [2.754, 8.65, 6.208], [8.427, 2.324, 8.278], [9.536, 10.096, 2.371], [8.068, 2.339, 3.181], [8.196, 5.804, 4.017], [6.595, 5.962, 0.709], [0.448, 2.402, 7.025], [10.06, 6.79, 0.128], [6.562, 7.535, 2.731], [3.213, 2.624, 1.112], [6.333, 0.907, 6.686], [9.605, 7.529, 2.728], [1.65, 8.709, 9.952], [10.027, 4.339, 4.282], [4.081, 10.065, 1.064], [3.943, 4.876, 1.925], [0.622, 4.852, 8.641], [7.847, 3.004, 5.635], [4.453, 6.197, 6.842], [2.394, 3.415, 3.647], [2.562, 0.717, 3.501], [2.997, 3.499, 8.5], [8.465, 8.559, 5.205], [10.299, 1.867, 4.069], [6.982, 5.678, 6.252], [6.379, 8.778, 6.779], [0.315, 2.311, 9.37], [1.843, 5.004, 0.427], [1.759, 8.476, 2.348], [4.227, 1.372, 8.429], [8.89, 4.763, 1.743], [5.601, 3.196, 0.01], [6.797, 10.092, 1.89], [7.393, 0.282, 4.298]]}}, "run_times": ["melt and quench on the learned potential PET-MAD-S 1.6 (with VASP's single points, to correct its pressure), 6 runs (96 to 104 atoms): 6,558 to 10,088 s each on 4 vCPUs (AMD EPYC).", "r²SCAN+rVV10 relaxation in VASP, 6 runs (96 to 104 atoms): 279 to 640 s each on 16 vCPUs (AMD EPYC, Intel Xeon).", "r²SCAN response to a field in VASP, 4 runs (96 to 101 atoms): 527 to 1,428 s each on 16 vCPUs (AMD EPYC, Intel Xeon).", "r²SCAN+rVV10 force constants in VASP, 4 runs (96 to 101 atoms): 457 to 992 s each on 16 vCPUs (AMD EPYC, Intel Xeon).", "r²SCAN+rVV10 elastic constants in VASP, 6 runs (96 to 104 atoms): 709 to 1,191 s each on 16 vCPUs (AMD EPYC).", "HSE06 levels in VASP, 4 runs (96 to 101 atoms): 115 to 229 s each on 16 vCPUs (AMD EPYC, Intel Xeon).", "r²SCAN optical spectrum in VASP, 4 runs (96 to 101 atoms): 406 to 603 s each on 16 vCPUs (AMD EPYC, Intel Xeon)."]}